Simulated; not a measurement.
{"formula": "Fe3Ge", "space_group": "P6_3/mmc", "property": "Raman spectrum", "method": {"name": "harmonic modes at Γ, from force constants by displacements in r²SCAN", "program": "The DFT code, with our own scripts for the modes and their symmetries", "known_error": "In our tests on 8 metals, half of 23 measured Raman lines were met within 2.1%, but three were 13 to 15% off."}, "notes": ["Only a few kinds of bond are examined in naming a mode's motion, so it may also stretch others.", "The lines' areas aren't calculated.", "Scattering by magnons is left out.", "The k-points can move a metal's low modes far: in our tests a denser mesh raised one by half in one metal, and made a large imaginary one real in another.", "The remaining notes are on the crystal's structure and ground state.", "A real form can lie above another if it is made at high pressure or temperature. DFT can also misrank two forms, as r²SCAN puts rutile above anatase, and hcp Co above bcc.", "r²SCAN puts the magnetic metals Cr, Fe and Co too low in energy beside many of their compounds, so one that has been made can seem unstable, most of all where that element is among its competing phases.", "r²SCAN can give a metal moments that are too large, or that the real one lacks, and can choose the wrong order."], "caution": "Some of these results are doubtful; see the notes after them.", "values": {"lines_allowed_by_symmetry": 5, "strongest_line_cm-1": null, "strongest_line_percent_of_area": null, "strongest_line_efficiency_1e-9_per_cm_per_sr": null, "total_efficiency_1e-9_per_cm_per_sr": null, "lines": [{"frequency_cm-1": 119, "symmetry": "E1g", "kinetic_energy_and_motion": "Fe 100%"}, {"frequency_cm-1": 132, "symmetry": "E2g", "kinetic_energy_and_motion": "Fe 98%"}, {"frequency_cm-1": 146, "symmetry": "E2g", "kinetic_energy_and_motion": "Ge 69%, Fe 31%"}, {"frequency_cm-1": 260, "symmetry": "A1g", "kinetic_energy_and_motion": "Fe 100%"}, {"frequency_cm-1": 278, "symmetry": "E2g", "kinetic_energy_and_motion": "Fe 71%, Ge 29%; stretches Fe–Ge"}], "optical_modes_by_where_symmetry_allows_them": {"Raman": "A1g + E1g + 3E2g", "infrared": "A2u + 2E1u", "neither Raman nor infrared": "A2g + 2B1g + B1u + B2u + E2u"}}, "structure": {"cell": {"a": 5.175, "c": 4.231}, "sites": [["Fe", "6h", 0.8392, 0.6784, 0.25], ["Ge", "2c", "1/3", "2/3", 0.25]], "relaxed_in": "r²SCAN", "starting_structure": "a measured one from the Crystallography Open Database"}, "ground_state": {"method": "r²SCAN", "program": "dft", "energy_above_hull_meV_per_atom": 37, "magnetic_order": "ferromagnetic"}, "notes_on_the_results": {"notes": ["In r²SCAN the crystal has no gap, so any laser would be in resonance.", "A separate calculation of its harmonic spectrum, by frozen waves, found no imaginary mode at its own wavevectors.", "The remaining notes are on the crystal's structure and ground state.", "The crystal lies 37 meV per atom above another structure of this formula, one from the Materials Project in space group Pm-3m."]}, "run_times": {"this_property": ["r²SCAN finite-difference Γ-point phonons with their ground state (8 atoms, 1,200 k-points, spin-polarised): 5.0 min on 16 vCPUs (AMD EPYC)."]}}